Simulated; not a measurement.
{"formula": "RhGa3", "space_group": "P4_2/mnm", "property": "shifts of the vibrations at Γ with pressure", "method": {"name": "harmonic modes at Γ, from force constants by perturbation theory in r²SCAN, in cells with 2% less and more volume, with the shape and atoms relaxed", "program": "The DFT code, with our own scripts for the modes and their slopes", "known_error": "In our only test on a metal, Sb, the slope was nearly twice the measured one, while in 14 insulators without moments, half of 62 measured slopes, all under 10 cm⁻¹ per GPa, were met within 0.4."}, "notes": ["A Grüneisen parameter is −d ln ν/d ln V, and a slope is that times the frequency over the bulk modulus, both at zero pressure and 0 K.", "A line whose frequency is imaginary or zero is given no shift.", "Under 50 cm⁻¹ neither a Grüneisen parameter nor a slope counts as a value, since a small error in the forces can change them much.", "In our tests, two codes' Grüneisen parameters differed by up to 0.15 for lines above 170 cm⁻¹, and mostly by up to 0.4 for those from 90 to 150, and none under 90 was compared. For a line near 90 cm⁻¹ that pressure softens fast, they were −5.9 and −4.4.", "In our tests on 20 non-magnetic metals in r²SCAN, 1.5 times the k-points along each axis changed the highest line's Grüneisen parameter by 3% or less in 18, and by 10 and 14% in the other two.", "A negative frequency is an imaginary one.", "The k-points can move a metal's low modes far: in our tests a denser mesh raised one by half in one metal, and made a large imaginary one real in another."], "caution": "Some of these results are doubtful; see the notes after them.", "values": {"highest_mode_slope_cm-1_per_GPa": 7.4, "highest_mode_gruneisen_parameter": 2.56, "least_gruneisen_parameter_of_modes_from_50_cm-1": -2.5, "modes": [{"frequency_cm-1": -24, "symmetry": "Eg", "allowed_in": "Raman", "gruneisen_parameter": null, "slope_cm-1_per_GPa": null, "kinetic_energy_and_motion": "Ga 99%"}, {"frequency_cm-1": 19, "symmetry": "Eu", "allowed_in": "infrared", "gruneisen_parameter": null, "slope_cm-1_per_GPa": null, "kinetic_energy_and_motion": "Ga 100%"}, {"frequency_cm-1": 19, "symmetry": "B1u", "allowed_in": "neither Raman nor infrared", "gruneisen_parameter": null, "slope_cm-1_per_GPa": null, "kinetic_energy_and_motion": "Ga 97%"}, {"frequency_cm-1": 28, "symmetry": "B2u", "allowed_in": "neither Raman nor infrared", "gruneisen_parameter": null, "slope_cm-1_per_GPa": null, "kinetic_energy_and_motion": "Ga 100%"}, {"frequency_cm-1": 49, "symmetry": "A2u", "allowed_in": "infrared", "gruneisen_parameter": null, "slope_cm-1_per_GPa": null, "kinetic_energy_and_motion": "Ga 73%, Rh 27%"}, {"frequency_cm-1": 57, "symmetry": "A1u", "allowed_in": "neither Raman nor infrared", "gruneisen_parameter": -2.5, "slope_cm-1_per_GPa": -1.4, "kinetic_energy_and_motion": "Ga 100%"}, {"frequency_cm-1": 64, "symmetry": "Eu", "allowed_in": "infrared", "gruneisen_parameter": 3.9, "slope_cm-1_per_GPa": 2.4, "kinetic_energy_and_motion": "Ga 99%"}, {"frequency_cm-1": 75, "symmetry": "A1g", "allowed_in": "Raman", "gruneisen_parameter": 5.3, "slope_cm-1_per_GPa": 3.8, "kinetic_energy_and_motion": "Ga 97%"}, {"frequency_cm-1": 78, "symmetry": "A2u", "allowed_in": "infrared", "gruneisen_parameter": 4.6, "slope_cm-1_per_GPa": 3.4, "kinetic_energy_and_motion": "Ga 89%"}, {"frequency_cm-1": 81, "symmetry": "Eu", "allowed_in": "infrared", "gruneisen_parameter": 1.8, "slope_cm-1_per_GPa": 1.4, "kinetic_energy_and_motion": "Ga 79%, Rh 21%"}, {"frequency_cm-1": 83, "symmetry": "B2g", "allowed_in": "Raman", "gruneisen_parameter": 2.5, "slope_cm-1_per_GPa": 2.0, "kinetic_energy_and_motion": "Ga 99%"}, {"frequency_cm-1": 95, "symmetry": "A1u", "allowed_in": "neither Raman nor infrared", "gruneisen_parameter": 1.5, "slope_cm-1_per_GPa": 1.4, "kinetic_energy_and_motion": "Ga 100%"}, {"frequency_cm-1": 97, "symmetry": "Eg", "allowed_in": "Raman", "gruneisen_parameter": 1.6, "slope_cm-1_per_GPa": 1.5, "kinetic_energy_and_motion": "Ga 70%, Rh 30%"}, {"frequency_cm-1": 100, "symmetry": "B1g", "allowed_in": "Raman", "gruneisen_parameter": 1.1, "slope_cm-1_per_GPa": 1.1, "kinetic_energy_and_motion": "Ga 95%"}, {"frequency_cm-1": 101, "symmetry": "B1u", "allowed_in": "neither Raman nor infrared", "gruneisen_parameter": 1.2, "slope_cm-1_per_GPa": 1.2, "kinetic_energy_and_motion": "Ga 100%"}, {"frequency_cm-1": 110, "symmetry": "A2g", "allowed_in": "neither Raman nor infrared", "gruneisen_parameter": 1.1, "slope_cm-1_per_GPa": 1.1, "kinetic_energy_and_motion": "Ga 93%"}, {"frequency_cm-1": 122, "symmetry": "Eu", "allowed_in": "infrared", "gruneisen_parameter": 1.8, "slope_cm-1_per_GPa": 2.1, "kinetic_energy_and_motion": "Ga 61%, Rh 39%"}, {"frequency_cm-1": 140, "symmetry": "B2u", "allowed_in": "neither Raman nor infrared", "gruneisen_parameter": 1.9, "slope_cm-1_per_GPa": 2.5, "kinetic_energy_and_motion": "Ga 100%"}, {"frequency_cm-1": 144, "symmetry": "Eg", "allowed_in": "Raman", "gruneisen_parameter": 3.1, "slope_cm-1_per_GPa": 4.3, "kinetic_energy_and_motion": "Ga 58%, Rh 42%"}, {"frequency_cm-1": 154, "symmetry": "A1g", "allowed_in": "Raman", "gruneisen_parameter": 3.2, "slope_cm-1_per_GPa": 4.7, "kinetic_energy_and_motion": "Rh 56%, Ga 44%"}, {"frequency_cm-1": 166, "symmetry": "Eu", "allowed_in": "infrared", "gruneisen_parameter": 1.1, "slope_cm-1_per_GPa": 1.8, "kinetic_energy_and_motion": "Ga 60%, Rh 40%"}, {"frequency_cm-1": 174, "symmetry": "B1u", "allowed_in": "neither Raman nor infrared", "gruneisen_parameter": 2.51, "slope_cm-1_per_GPa": 4.2, "kinetic_energy_and_motion": "Rh 96%"}, {"frequency_cm-1": 188, "symmetry": "B1g", "allowed_in": "Raman", "gruneisen_parameter": 1.01, "slope_cm-1_per_GPa": 1.8, "kinetic_energy_and_motion": "Rh 95%"}, {"frequency_cm-1": 203, "symmetry": "A2g", "allowed_in": "neither Raman nor infrared", "gruneisen_parameter": 1.25, "slope_cm-1_per_GPa": 2.4, "kinetic_energy_and_motion": "Rh 93%"}, {"frequency_cm-1": 217, "symmetry": "B2g", "allowed_in": "Raman", "gruneisen_parameter": 3.32, "slope_cm-1_per_GPa": 7.0, "kinetic_energy_and_motion": "Rh 97%"}, {"frequency_cm-1": 228, "symmetry": "Eu", "allowed_in": "infrared", "gruneisen_parameter": 1.52, "slope_cm-1_per_GPa": 3.3, "kinetic_energy_and_motion": "Ga 92%"}, {"frequency_cm-1": 241, "symmetry": "Eg", "allowed_in": "Raman", "gruneisen_parameter": 2.05, "slope_cm-1_per_GPa": 4.7, "kinetic_energy_and_motion": "Ga 73%, Rh 27%"}, {"frequency_cm-1": 252, "symmetry": "B1u", "allowed_in": "neither Raman nor infrared", "gruneisen_parameter": 2.31, "slope_cm-1_per_GPa": 5.6, "kinetic_energy_and_motion": "Ga 99%"}, {"frequency_cm-1": 277, "symmetry": "Eu", "allowed_in": "infrared", "gruneisen_parameter": 1.31, "slope_cm-1_per_GPa": 3.5, "kinetic_energy_and_motion": "Ga 80%, Rh 20%"}, {"frequency_cm-1": 279, "symmetry": "B2g", "allowed_in": "Raman", "gruneisen_parameter": 2.34, "slope_cm-1_per_GPa": 6.3, "kinetic_energy_and_motion": "Ga 98%"}, {"frequency_cm-1": 289, "symmetry": "A2u", "allowed_in": "infrared", "gruneisen_parameter": 2.27, "slope_cm-1_per_GPa": 6.3, "kinetic_energy_and_motion": "Ga 71%, Rh 29%"}, {"frequency_cm-1": 298, "symmetry": "Eu", "allowed_in": "infrared", "gruneisen_parameter": 1.07, "slope_cm-1_per_GPa": 3.1, "kinetic_energy_and_motion": "Ga 64%, Rh 36%"}, {"frequency_cm-1": 301, "symmetry": "A1g", "allowed_in": "Raman", "gruneisen_parameter": 2.56, "slope_cm-1_per_GPa": 7.4, "kinetic_energy_and_motion": "Ga 59%, Rh 41%"}], "bulk_modulus_GPa": 104, "percent_change_of_axes_for_1_percent_of_volume": {"a": 0.19, "c": 0.63}}, "structure": {"cell": {"a": 6.482, "c": 6.58}, "sites": [["Rh", "4f", 0.1597, 0.1597, 0], ["Ga", "4c", 0, 0.5, 0], ["Ga", "8j", 0.357, 0.357, 0.2489]], "relaxed_in": "r²SCAN", "starting_structure": "a calculated one from the Materials Project"}, "ground_state": {"method": "r²SCAN", "program": "dft", "energy_above_hull_meV_per_atom": 16, "magnetic_order": "none"}, "notes_on_the_results": {"notes": ["The line at 19 cm⁻¹ would turn imaginary within the range of volume, so its slope holds only close to the relaxed crystal.", "If it's really a metal, free electrons largely hide the infrared lines.", "The lowest frequency is too near zero to tell whether the crystal would distort, since for such a vibration a real one under 26 cm⁻¹ can't be told from an imaginary one.", "Its harmonic spectrum, by frozen waves, has a mode of 31i cm⁻¹ at X, so the crystal may distort at 0 K, and all of this is for the undistorted structure.", "The remaining notes are on the crystal's structure and ground state.", "Another structure of this formula, in space group Cmcm, lies 16 meV per atom below the crystal."]}, "run_times": {"this_property": ["r²SCAN relaxation in a fixed cell, 5 runs (16 atoms, 320 k-points): from 15 s (2 steps) to 28 s (4 steps) on 16 vCPUs (AMD EPYC), summing to 1.9 min.", "r²SCAN DFPT Γ-point phonons with their ground state, 3 runs (16 atoms, 320 k-points): 25 to 27 min each on 16 vCPUs (AMD EPYC), summing to 78 min.", "Together these used 21 vCPU-hours."]}}